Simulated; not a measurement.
{"formula": "Hf2TiTe4", "space_group": "C2/m", "property": "magnetic ground state among collinear orders", "method": {"name": "r²SCAN+rVV10", "program": "dft", "known_error": "On metals with no moment on V to Ni or in an f shell in our tests, it told rightly whether a magnet has a net moment or is an antiferromagnet in 4 of 7, gave moments to 7 of 18 that have no magnetic order, and made weak magnets' moments several times too large. Its competing phases and elements may have used any of our builds. Put on one zero, their energies agreed within 0.13 meV per atom in nine of ten, but about one magnetic run in fifty ended in another state."}, "notes": ["The moments are spins alone, and a site's is that within a sphere whose radius is about 0.4 of its atom's shortest bond.", "The values with spin–orbit coupling rest on a further run, with no atom moved and the spins started along c. All the others leave it out.", "r²SCAN+rVV10 can give a metal moments that are too large, or that the real one lacks, and can choose the wrong order."], "caution": "Some of these results are doubtful; see the notes after them.", "structure": {"cell": {"a": 14.995, "b": 3.871, "c": 6.999, "beta": 116.77}, "sites": [["Hf", "4i", 0.2518, 0, 0.2913], ["Ti", "2a", 0, 0, 0], ["Te", "4i", 0.106, 0, 0.4452], ["Te", "4i", 0.369, 0, 0.0384]], "relaxed_in": "r²SCAN+rVV10", "starting_structure": "a calculated one from the Alexandria database"}, "values": {"magnetic_order": "antiferromagnetic", "kind_of_order_is_decided_in_this_method": true, "net_moment_μB_per_formula_unit": 0.0, "site_moments_μB": {"Ti": [1.2, -1.2]}, "with_spin_orbit": {"sizes_of_spin_moments_μB": {"Ti": 1.2}}, "without_it_on_the_same_k_points": {"sizes_of_spin_moments_μB": {"Ti": 1.19}}, "list_of_orders": [{"order": "the ground state's order (spins opposed in none of the Ti–Ti pairs at 3.88 Å, all at 7.02 Å and none at 7.73 Å)", "energy_meV_per_magnetic_atom": -13.1}, {"order": "parallel spins", "energy_meV_per_magnetic_atom": 0}, {"order": "spins opposed in none of the Ti–Ti pairs at 3.88 Å, all at 7.02 Å and all at 7.73 Å", "energy_meV_per_magnetic_atom": 2.9}, {"order": "spins opposed in none of the Ti–Ti pairs at 3.88 Å, none at 7.02 Å and all at 7.73 Å", "energy_meV_per_magnetic_atom": 3.8}, {"order": "spins opposed in all of the Ti–Ti pairs at 3.88 Å, none at 7.02 Å and half at 7.73 Å", "energy_meV_per_magnetic_atom": 25}]}, "ground_state": {"method": "r²SCAN+rVV10", "program": "dft", "energy_above_hull_meV_per_atom": 6}, "notes_on_the_results": {"notes": ["By their coarse meshes of k-points, the list's energies can be several meV off.", "Spins are parallel out to 3.87 Å, and opposed in all of the Ti–Ti pairs at 7.00 Å and in none at 7.74 Å. The spins form alternating (001) layers, 6.2 Å apart.", "This is the lowest state found from seven collinear starts. The list's distances and energies, per Ti, are from rougher runs with fewer k-points, on the structure relaxed from parallel spins. With the two compared states relaxed and with the full k-points, this state lies 11.4 meV per Ti below parallel spins. The list leaves out further states, from +27 up."]}}